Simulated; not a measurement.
{"formula": "La10Sn4N3", "space_group": "I4/mmm", "property": "electric field gradients and quadrupole couplings", "method": {"name": "r²SCAN", "program": "dft", "known_error": "In our tests on 74 crystals, 83 quadrupole couplings of various elements lay typically 10% from the measured ones, and within 25% four times in five, though small ones can be far off."}, "notes": ["The gradients are for atoms at rest. Vzz is the tensor's principal value of largest size. A coupling is the size of eQVzz/h, for the isotope's tabulated quadrupole moment Q (Stone, IAEA, INDC(NDS)-0833, 2021). A site's number counts its element's sites in the structure's order.", "Spin–orbit coupling is left out, which can move the gradients at and beside Sn. In our tests it moved some heavy elements' by next to nothing, and Bi's in Bi₂Se₃ by over half."], "caution": "Some of these results are doubtful; see the notes after them.", "values": {"sites": {"La1": {"Vzz_1e21_V_per_m2": -27.5, "asymmetry": 0.02, "isotope": "139La", "quadrupole_coupling_size_MHz": 137, "highest_NQR_line_MHz": 29.4}, "La2": {"Vzz_1e21_V_per_m2": -19.7, "asymmetry": 0.0, "isotope": "139La", "quadrupole_coupling_size_MHz": 98.0, "highest_NQR_line_MHz": 21.0}, "La3": {"Vzz_1e21_V_per_m2": -15.7, "asymmetry": 0.0, "isotope": "139La", "quadrupole_coupling_size_MHz": 78.2, "highest_NQR_line_MHz": 16.8}, "La4": {"Vzz_1e21_V_per_m2": -24.6, "asymmetry": 0.04, "isotope": "139La", "quadrupole_coupling_size_MHz": 123, "highest_NQR_line_MHz": 26.3}, "Sn1": {"Vzz_1e21_V_per_m2": -4.91, "asymmetry": 0.0}, "Sn2": {"Vzz_1e21_V_per_m2": -1.52, "asymmetry": 0.0}, "N1": {"Vzz_1e21_V_per_m2": -0.03}, "N2": {"Vzz_1e21_V_per_m2": 1.32, "asymmetry": 0.0, "Vzz_axis": "along c (towards a neighbouring La)", "isotope": "14N", "quadrupole_coupling_size_MHz": 0.652, "highest_NQR_line_MHz": 0.489}}}, "structure": {"cell": {"a": 5.081, "c": 37.095}, "sites": [["La", "4c", 0, 0.5, 0], ["La", "4e", 0, 0, 0.0678], ["La", "4e", 0, 0, 0.2106], ["La", "8g", 0, 0.5, 0.1368], ["Sn", "4e", 0, 0, 0.301], ["Sn", "4e", 0, 0, 0.4317], ["N", "2a", 0, 0, 0], ["N", "4e", 0, 0, 0.1423]], "relaxed_in": "r²SCAN", "starting_structure": "a calculated one from the Alexandria database"}, "ground_state": {"method": "r²SCAN", "program": "dft", "energy_above_hull_meV_per_atom": 7, "magnetic_order": "none"}, "notes_on_the_results": {"notes": ["At N1, a coarser mesh of k-points changes the gradient by 19%.", "By Löwdin's projections, N1's p orbital along the axis of Vzz holds 1.36 electrons, and the two across it 1.36 each on average; N2's p orbital along the axis of Vzz holds 1.34 electrons, and the two across it 1.38 each on average. These counts move charge from anions to cations, so they compare only between sites with like neighbours, and to about 0.03 electron. In our tests an imbalance of under 0.2 electron followed the gradient poorly.", "At La1, La2, La3, La4, Sn1 and Sn2, a coarser mesh of k-points may change the gradient by up to a quarter, or by 0.04 × 10²¹ V/m² where it is small.", "At N1 the asymmetry comes out as 0.00, with Vzz along c (towards a neighbouring La), and 14N's coupling and highest NQR line as 0.017 and 0.012 MHz. Only Vzz is given as a value, and it shows only that the gradient is near zero, since in a metal so small a one may be mostly the k-mesh's noise."]}, "run_times": {"this_property": ["r²SCAN single point with electric field gradients, 2 runs (17 atoms): 14 s (200 k-points) and 18 s (400 k-points) on 16 vCPUs (AMD EPYC).", "r²SCAN single point (17 atoms, 200 k-points): 19 s on 16 vCPUs (AMD EPYC).", "Together these used 14 vCPU-minutes."]}}